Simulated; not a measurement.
{"formula": "NaRu2O4", "space_group": "Pnma", "property": "electric field gradients and quadrupole couplings", "method": {"name": "r²SCAN", "program": "dft", "known_error": "In our tests on 74 crystals, none a known magnet or with a U, 83 quadrupole couplings lay typically 10% from the measured ones, but small ones can be far off, and in four salts with nearly degenerate d orbitals Fe's Mössbauer splittings were mostly 1.6 to 3 times too large."}, "notes": ["The gradients are for atoms at rest. Vzz is the tensor's principal value of largest size. A coupling is the size of eQVzz/h, for the isotope's tabulated quadrupole moment Q (Stone, IAEA, INDC(NDS)-0833, 2021). A site's number counts its element's sites in the structure's order.", "The gradients are those of the magnetic state, whose order, uneven filling of the orbitals or slight distortion can give a site a gradient or an asymmetry that the structure's symmetry forbids. Where it makes a site's atoms differ, the largest is given. An NQR line leaves out the hyperfine field of that order, which would split it.", "The remaining notes are on the crystal's structure and ground state.", "Without a U, r²SCAN can turn an insulating oxide or halide with moments into a metal.", "r²SCAN can give a metal moments that are too large, or that the real one lacks, and can choose the wrong order."], "caution": "The crystal's structure or ground state is in some doubt; see the notes after the results.", "structure": {"cell": {"a": 9.261, "b": 2.933, "c": 10.944}, "sites": [["Na", "4c", 0.2406, 0.25, 0.1538], ["Ru", "4c", 0.0602, 0.25, 0.3835], ["Ru", "4c", 0.0855, 0.25, 0.8949], ["O", "4c", 0.0832, 0.25, 0.5676], ["O", "4c", 0.2942, 0.25, 0.843], ["O", "4c", 0.3879, 0.25, 0.5232], ["O", "4c", 0.476, 0.25, 0.2814]], "relaxed_in": "r²SCAN", "starting_structure": "a calculated one from the Materials Project"}, "values": {"sites": {"Na": {"Vzz_1e21_V_per_m2": -0.21, "asymmetry": 0.61, "Vzz_axis": "along a", "isotope": "23Na", "quadrupole_coupling_size_MHz": 0.538, "highest_NQR_line_MHz": 0.285}, "Ru1": {"Vzz_1e21_V_per_m2": 9.81, "asymmetry": 0.49, "isotope": "101Ru", "quadrupole_coupling_size_MHz": 109, "highest_NQR_line_MHz": 31.4}, "Ru2": {"Vzz_1e21_V_per_m2": 8.75, "asymmetry": 0.37, "isotope": "101Ru", "quadrupole_coupling_size_MHz": 97.4, "highest_NQR_line_MHz": 28.5}, "O1": {"Vzz_1e21_V_per_m2": -3.04, "asymmetry": 0.49, "isotope": "17O", "quadrupole_coupling_size_MHz": 1.88, "highest_NQR_line_MHz": 0.541}, "O2": {"Vzz_1e21_V_per_m2": -5.06, "asymmetry": 0.76, "isotope": "17O", "quadrupole_coupling_size_MHz": 3.13, "highest_NQR_line_MHz": 0.862}, "O3": {"Vzz_1e21_V_per_m2": -2.9, "asymmetry": 0.77, "isotope": "17O", "quadrupole_coupling_size_MHz": 1.79, "highest_NQR_line_MHz": 0.493}, "O4": {"Vzz_1e21_V_per_m2": -5.55, "asymmetry": 0.78, "isotope": "17O", "quadrupole_coupling_size_MHz": 3.43, "highest_NQR_line_MHz": 0.942}}}, "ground_state": {"method": "r²SCAN", "program": "dft", "energy_above_hull_meV_per_atom": 6, "magnetic_order": "antiferromagnetic"}, "notes_on_the_results": {"notes": ["At Ru1, Ru2, O1, O2, O3 and O4, a coarser mesh of k-points may change the gradient by up to a quarter, or by 0.04 × 10²¹ V/m² where it is small.", "The remaining notes are on the crystal's structure and ground state.", "Learned potentials relaxed some other structures of this formula and put them higher, and DFT didn't calculate them, so one may still be lower.", "The ground state leaves out spin–orbit coupling, which is strong on Ru, and can change or remove the moments, and with them the order and any gap."]}, "run_times": {"this_property": ["r²SCAN single point with electric field gradients, 2 runs (28 atoms, spin-polarised): 94 s (180 k-points) and 2.4 min (360 k-points) on 16 vCPUs (AMD EPYC)."]}}